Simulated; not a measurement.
{"formula": "SrBi3", "space_group": "Pm-3m", "property": "a calculation that gave no result", "of": {"calculation": "quasi-harmonic phonons", "settings": {"functional": "r2SCAN", "axes": false}}, "method": {"name": "quasi-harmonic phonons, for the crystal as relaxed in r²SCAN+rVV10", "program": "dft"}, "structure": {"cell": {"a": 5.019}, "sites": [["Sr", "1a", 0, 0, 0], ["Bi", "3c", 0, 0.5, 0.5]], "relaxed_in": "r²SCAN+rVV10", "starting_structure": "a calculated one from the Materials Project"}, "ground_state": {"method": "r²SCAN+rVV10", "program": "dft", "energy_above_hull_meV_per_atom": 35, "magnetic_order": "none"}, "notes_on_the_results": {"notes": ["The expansion isn't settled, since near the volume that zero-point motion gives the crystal there is an imaginary mode of 10i cm⁻¹ at M, which has 100% of its kinetic energy on Bi. The energy's lowest curvature along any of the modes is −0.071 eV/Å², which here the atoms' finite shifts or the k-points could feign, so whether the crystal is unstable isn't known."]}, "run_times": {"this_calculation": ["The learned potential PET-OMAD, relaxation, and quasi-harmonic phonons in supercells (4-atom unit cell): 25 s on 4 vCPUs (AMD EPYC).", "The learned potential PET-MAD, relaxation, and quasi-harmonic phonons in supercells (4-atom unit cell): 45 s on 4 vCPUs (AMD EPYC).", "The learned potential PET-OMat, relaxation, and quasi-harmonic phonons in supercells (4-atom unit cell): 34 s on 4 vCPUs (AMD EPYC).", "The learned potential PET-MAD, search for soft phonons and shears in small supercells, with nothing relaxed (4-atom unit cell, 13 irreducible q-points): 53 s on 4 vCPUs (AMD EPYC).", "The learned potential PET-OMat, search for soft phonons and shears in small supercells, with nothing relaxed (4-atom unit cell, 13 irreducible q-points): 41 s on 4 vCPUs (AMD EPYC).", "r²SCAN+rVV10 single point, 87 runs: from 6 s (4 atoms, 13×13×13 k-mesh) to 2.1 min (24 atoms, 48 k-points) on 16 vCPUs, summing to 58 min.", "r²SCAN+rVV10 single point, 11 runs: from 10 s (4 atoms, 1,024 k-points) to 45 s (8 atoms, 100 k-points) on 4 vCPUs, summing to 4.5 min.", "Together these used 16 vCPU-hours."]}}